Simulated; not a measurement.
{"formula": "RbNiScCl6", "space_group": "P312", "property": "magnetic ground state among collinear orders", "method": {"name": "r²SCAN+U+rVV10 (U = 2.4 eV on Ni)", "program": "dft", "known_error": "On oxides and halides with a U in our tests, it told rightly whether a magnet has a net moment or is an antiferromagnet in 158 of 184, missed measured ordered moments by 0.3 μB on average, and gave an order to 10 of 11 that really have none. Its competing phases and elements may have used any of our builds. Put on one zero, their energies agreed within 0.13 meV per atom in nine of ten, but about one magnetic run in fifty ended in another state."}, "notes": ["The moments are spins alone, and a site's is that within a sphere whose radius is about 0.4 of its atom's shortest bond.", "In our tests on five chlorides and bromides, the gap in r²SCAN with a U was up to 1.5 eV too narrow."], "caution": "Some of these results are doubtful; see the notes after them.", "structure": {"cell": {"a": 6.332, "c": 7.289}, "sites": [["Rb", "1a", 0, 0, 0], ["Ni", "1d", "1/3", "2/3", 0.5], ["Sc", "1f", "2/3", "1/3", 0.5], ["Cl", "6l", 0.0085, 0.371, 0.6921]], "relaxed_in": "r²SCAN+U+rVV10 (U = 2.4 eV on Ni)", "starting_structure": "a calculated one from the Alexandria database"}, "values": {"magnetic_order": "ferromagnetic", "kind_of_order_is_decided_in_this_method": false, "net_moment_μB_per_formula_unit": 2.0, "magnetisation_T": 0.092, "site_moments_μB": {"Ni": 1.69, "Cl": 0.04}, "list_of_orders": [{"order": "spins opposed in none of the Ni–Ni pairs at 6.33 Å and all at 7.29 Å", "energy_meV_per_magnetic_atom": 0.0}, {"order": "parallel spins", "energy_meV_per_magnetic_atom": 0}, {"order": "spins opposed in 2/3 of the Ni–Ni pairs at 6.33 Å and none at 7.29 Å", "energy_meV_per_magnetic_atom": 0.1}, {"order": "spins opposed in 2/3 of the Ni–Ni pairs at 6.33 Å and all at 7.29 Å", "energy_meV_per_magnetic_atom": 0.1}]}, "ground_state": {"method": "r²SCAN+U+rVV10", "program": "dft", "energy_above_hull_meV_per_atom": 35}, "notes_on_the_results": {"notes": ["By their coarse meshes of k-points, the list's energies can be several meV off.", "The lowest orders that were compared lie within 1 meV per magnetic atom of each other, so in this method the crystal would order only below about 10 K, if at all, unless other pairs of spins couple more strongly.", "The magnetic order is undecided, since the lowest states are too close to rank with confidence. One of them has opposed spins and no net moment, and the values are for another.", "This is the lowest state found from five collinear starts. The list's distances and energies, per Ni, are from rougher runs with fewer k-points, on the structure relaxed from parallel spins. With the full k-points, and relaxed only where that promised a gain, the best other state lies within 0.1 meV per Ni of it. In the rougher runs, an opposed order at +0.1 meV per Ni has a gap in r²SCAN+U+rVV10 that is 0.06 eV wider than parallel spins'. The list leaves out the state without moments, which lies at +2402."]}}